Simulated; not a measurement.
{"formula": "ZnCo3F8", "space_group": "C222", "property": "electric field gradients and quadrupole couplings", "method": {"name": "r²SCAN+U (U = 2.3 eV on Co)", "program": "dft", "known_error": "In our tests on 74 crystals, none a known magnet or with a U, 83 quadrupole couplings lay typically 10% from the measured ones, but small ones can be far off, and in four salts with nearly degenerate d orbitals Fe's Mössbauer splittings were mostly 1.6 to 3 times too large."}, "notes": ["The gradients are for atoms at rest. Vzz is the tensor's principal value of largest size. A coupling is the size of eQVzz/h, for the isotope's tabulated quadrupole moment Q (Stone, IAEA, INDC(NDS)-0833, 2021). A site's number counts its element's sites in the structure's order.", "The remaining notes are on the crystal's structure and ground state.", "In our tests on five chlorides and bromides, the gap in r²SCAN with a U was up to 1.5 eV too narrow. We have tested no fluoride, whose gap may be several eV too narrow.", "r²SCAN+U can choose the wrong magnetic order, or give one to a crystal that really has none."], "caution": "Some of these results are doubtful; see the notes after them.", "structure": {"cell": {"a": 5.436, "b": 9.515, "c": 6.083}, "sites": [["Zn", "2a", 0, 0, 0], ["Co", "2d", 0, 0, 0.5], ["Co", "4k", 0.25, 0.25, 0.2487], ["F", "4g", 0, 0.215, 0], ["F", "4h", 0, 0.2145, 0.5], ["F", "8l", 0.2403, 0.0339, 0.2474]], "relaxed_in": "r²SCAN+U (U = 2.3 eV on Co)", "starting_structure": "a calculated one from the Alexandria database"}, "values": {"sites": {"Zn": {"Vzz_1e21_V_per_m2": -1.56, "asymmetry": 0.81, "isotope": "67Zn", "quadrupole_coupling_size_MHz": 4.6, "highest_NQR_line_MHz": 1.26}, "Co1": {"Vzz_1e21_V_per_m2": -9.24, "asymmetry": 0.66, "Vzz_axis": "along c", "isotope": "59Co", "quadrupole_coupling_size_MHz": 93.8, "highest_NQR_line_MHz": 19.2}, "Co2": {"Vzz_1e21_V_per_m2": 8.71, "asymmetry": 0.51, "isotope": "59Co", "quadrupole_coupling_size_MHz": 88.5, "highest_NQR_line_MHz": 18.4}, "F1": {"Vzz_1e21_V_per_m2": -7.96, "asymmetry": 0.76}, "F2": {"Vzz_1e21_V_per_m2": -7.8, "asymmetry": 0.74}, "F3": {"Vzz_1e21_V_per_m2": -4.16, "asymmetry": 0.31}}}, "ground_state": {"method": "r²SCAN+U", "program": "dft", "energy_above_hull_meV_per_atom": 86, "magnetic_order": "ferrimagnetic", "kind_of_order_is_decided_in_this_method": false}, "notes_on_the_results": {"notes": ["By Löwdin's projections, Co1's d orbitals hold 7.19 electrons, and dxy + dx²−y² − (dxz + dyz)/2 − dz² is −0.31, with z along the axis of Vzz; Co2's d orbitals hold 7.18 electrons, and dxy + dx²−y² − (dxz + dyz)/2 − dz² is +0.23, with z along the axis of Vzz. These counts move charge from anions to cations, so they compare only between sites with like neighbours, and to about 0.03 electron. A positive imbalance makes Vzz more positive, but uneven p orbitals, which aren't counted, often outweigh it.", "The gradients are those of the magnetic state, whose order, uneven filling of the orbitals or slight distortion can give a site a gradient or an asymmetry that the structure's symmetry forbids. Where it makes a site's atoms differ, the largest is given. Vzz runs from −4.16 to −4.02 at F3. An NQR line leaves out the hyperfine field of that order, which would split it.", "Where the asymmetry is near 1, Vzz's sign and axis say little.", "The remaining notes are on the crystal's structure and ground state.", "The magnetic order is undecided, since the lowest states are too close to rank with confidence.", "The electrons with a U may settle in several states, and this is the lowest that a search found in this cell."]}, "run_times": {"this_property": ["r²SCAN+U single point with electric field gradients (12 atoms, 252 k-points, spin-polarised): 44 s on 16 vCPUs (AMD EPYC).", "r²SCAN+U single point (12 atoms, 252 k-points, spin-polarised): 48 s on 16 vCPUs (AMD EPYC).", "Together these used 25 vCPU-minutes."]}}